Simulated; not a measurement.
{"formula": "CeBr2Cl6", "space_group": "C2/c", "property": "effective masses", "method": {"name": "r²SCAN+rVV10 without spin–orbit coupling or phonons, as the bare bands' conductivity masses, averaged over each edge's carriers at 300 K", "program": "The DFT code and BoltzTraP2 26.3.1"}, "notes": ["A carrier's mass is the harmonic mean over directions.", "The distance to the next band is the least at one k-point, among the states within 0.1 eV of the edge.", "A density-of-states mass gives the effective density of states at 300 K, and can lie under the conductivity mass where a band isn't parabolic.", "Values are capped at 50 mₑ. A heavier mass is only rough, and the interpolation's noise can make it far too light.", "Coordinates of k are in the reciprocal axes of the conventional cell."], "caution": "Some of these results are doubtful; see the notes after them.", "structure": {"cell": {"a": 13.172, "b": 12.126, "c": 7.154, "beta": 96.27}, "sites": [["Ce", "4e", 0, 0.0941, 0.25], ["Br", "8f", 0.1346, 0.5003, 0.6549], ["Cl", "8f", 0.1037, 0.0743, 0.9444], ["Cl", "8f", 0.1253, 0.2285, 0.4032], ["Cl", "8f", 0.1337, 0.3689, 0.9054]], "relaxed_in": "r²SCAN+rVV10", "starting_structure": "a calculated one from the Alexandria database"}, "values": {"electron_mass_mₑ": "over 50", "electron_masses_by_direction_mₑ": {"along c": "over 50", "normal to the bc plane": "over 50", "along b": "over 50"}, "electron_density_of_states_mass_mₑ": 35, "effective_density_of_conduction_states_at_300_K_per_cm3": 5.2e+21, "conduction_bottom_at": "zone-boundary point k = (0.5, 0.5, 0)", "distance_to_the_next_conduction_band_eV": 0.0, "hole_mass_mₑ": 4.3, "hole_masses_by_direction_mₑ": {"along c": 1.5, "normal to the bc plane": 40, "along b": 48}, "hole_density_of_states_mass_mₑ": 5.6, "effective_density_of_valence_states_at_300_K_per_cm3": 3.3e+20, "valence_top_at": "Γ", "distance_to_the_next_valence_band_eV": 0.18}, "ground_state": {"method": "r²SCAN+rVV10", "program": "dft", "energy_above_hull_meV_per_atom": 65, "magnetic_order": "none"}, "notes_on_the_results": {"notes": ["The conduction band comes within 0.02 eV of its bottom at Γ too.", "Electrons, whose edge lies at the zone-boundary point k = (0.5, 0.5, 0): 230 mₑ along c, 8600 normal to the bc plane and 9500 along b, with a harmonic mean of 660. Their band comes within 0.02 eV of that edge at Γ, where the gap counts as direct. Their density-of-states mass, with all bands and valleys, is 35.0 mₑ. At the edge's own wavevector, the next band lies 0.02 eV higher. Among the states within 0.1 eV of the edge, that vertical distance falls to zero.", "The gap of these bands, 0.54 eV, is well under HSE06's with spin–orbit coupling, 1.56, so their edges may be other states than the real ones, or have other shapes.", "The conduction band may be cerium's 4f, which r²SCAN misplaces.", "The remaining notes are on the crystal's structure and ground state.", "At its size, the gap in r²SCAN+rVV10 is typically 20 to 40% too narrow, by our tests, and can be under half the real one."], "on_the_method": {"known_error": "We have no test on bands as narrow as its electrons' and holes', whose masses depend strongly on the functional, and whose real carriers often hop as small polarons."}}, "run_times": {"this_property": ["r²SCAN+rVV10 single point with band energies, 5 runs (18 atoms, 48 k-points): from 9 s (bands at 12 k-points) to 50 s (bands at 320 k-points) on 16 vCPUs (Intel Xeon), summing to 2.4 min.", "BoltzTraP2, band interpolation and Boltzmann transport (18 atoms, 18 bands, 208 irreducible k-points): 7 s on 4 vCPUs (AMD EPYC).", "Together these used 38 vCPU-minutes."]}}